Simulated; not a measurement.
{"formula": "C10H9ClN2O", "space_group": "P-1", "property": "band gap under pressure", "method": {"name": "r²SCAN+rVV10, from cells of slightly less and more volume with the shape and atoms relaxed, at 0 K", "program": "dft", "known_error": "In our tests of r²SCAN on nine mostly stiff crystals without moments, the gap's dE/d ln V was on average 1.0 eV from the measured one and its dE/dP 7 meV per GPa, though a soft crystal's error per GPa can be many times that."}, "notes": ["Its molecules, chains or layers are only weakly bound to one another, so the modulus, and any slope per GPa, is rough.", "The remaining notes are on the crystal's structure and ground state.", "In a crystal of molecules, the gap in r²SCAN+rVV10 was typically 35 to 45% narrower than by G₀W₀ in our tests."], "values": {"gap_slope_with_pressure_meV_per_GPa": -136, "gap_slope_with_log_volume_eV": 1.64, "least_direct_gap_slope_with_log_volume_eV": 1.58, "hydrostatic_bulk_modulus_GPa": 12.1}, "structure": {"cell": {"a": 5.797, "b": 7.264, "c": 11.185, "alpha": 103.98, "beta": 96.09, "gamma": 101.19}, "sites": [["C", "2i", 0.0157, 0.2854, 0.047], ["C", "2i", 0.0114, 0.9117, 0.2013], ["C", "2i", 0.0265, 0.4496, 0.641], ["C", "2i", 0.1459, 0.583, 0.7558], ["C", "2i", 0.2017, 0.2122, 0.8634], ["C", "2i", 0.2123, 0.5887, 0.3542], ["C", "2i", 0.2148, 0.3111, 0.9874], ["C", "2i", 0.1985, 0.8386, 0.0197], ["C", "2i", 0.2118, 0.9366, 0.1441], ["C", "2i", 0.4141, 0.7143, 0.4498], ["H", "2i", 0.1101, 0.389, 0.5642], ["H", "2i", 0.3574, 0.2317, 0.8181], ["H", "2i", 0.3524, 0.8586, 0.9737], ["H", "2i", 0.3823, 0.4047, 0.0379], ["H", "2i", 0.3516, 0.769, 0.5372], ["H", "2i", 0.3765, 0.0368, 0.1944], ["H", "2i", 0.4023, 0.4363, 0.2294], ["H", "2i", 0.5013, 0.8383, 0.419], ["H", "2i", 0.5492, 0.6345, 0.4679], ["O", "2i", 0.3625, 0.6579, 0.7946], ["N", "2i", 0.034, 0.381, 0.1737], ["N", "2i", 0.2509, 0.493, 0.2407], ["Cl", "2i", 0.0262, 0.0391, 0.3562]], "relaxed_in": "r²SCAN+rVV10", "starting_structure": "a measured one from the Crystallography Open Database"}, "ground_state": {"method": "r²SCAN+rVV10", "program": "dft", "energy_above_hull_meV_per_atom": 279, "band_gap_eV": 3.21, "magnetic_order": "none"}, "notes_on_the_results": {"notes": ["With 2% less and more volume (steps of 0.02 in ln V), and the shape and atoms relaxed, the pressure changes by +0.27 and −0.22 GPa, which is a bulk modulus of 12.1 GPa. Each 1% of volume changes a by 0.10%, b by 0.66% and c by 0.25%, and the angles too.", "The r²SCAN+rVV10 gap changes by −31 meV when squeezed and by +35 meV when stretched, so dE/d ln V is 1.64 eV and dE/dP is −136.2 meV per GPa.", "The least direct gap changes by −30 meV when squeezed and by +33 meV when stretched, so its dE/d ln V is 1.58 eV and its dE/dP is −130.9 meV per GPa.", "The remaining notes are on the crystal's structure and ground state.", "Its volume ends 8% smaller than in the measured structure from which it began. The calculation leaves out thermal and zero-point expansion."]}, "run_times": {"this_property": ["r²SCAN+rVV10 relaxation in a fixed cell, 11 runs (46 atoms, 105 k-points): from 27 s (2 steps) to 2.1 min (11 steps) on 16 vCPUs (Intel Xeon), summing to 15 min.", "r²SCAN+rVV10 single point with band energies, 3 runs (46 atoms, 24 k-points, bands at 30 k-points): 8 to 11 s each on 16 vCPUs (Intel Xeon), summing to 29 s.", "Together these used 4.2 vCPU-hours."]}}